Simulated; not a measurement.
{"formula": "Ag4SbTe", "space_group": "P4/mmm", "property": "orbital make-up of the electronic states", "method": {"name": "r²SCAN, with Löwdin's projections of the states", "program": "our DFT code", "known_error": "In our tests on 61 crystals, our DFT code and VASP agreed within 0.05 eV on a centre and 1 point on a share nine times in ten, but another choice of orbitals often changes a share by 10 to 60% of itself, and typically moves a centre by 0.1 eV, or by 0.3 for an early metal's d and 0.7 for a metal's p."}, "notes": ["Our DFT code projects the states on free atoms' orbitals, made orthogonal by Löwdin's method, and our own script averages over energy, so counts and shares are approximate.", "A shell's centre is the mean energy of the middle 80% of its filled states, over all its element's atoms, and its marks are the means around their 10% and 90% points. Its count includes its share of the bonds, so a formally empty shell has one too.", "Energies are from the Fermi level, and states are counted down to −12 eV, or −17 for Sb 5s, Sb 5p, Te 5s and Te 5p. A shell may have gaps between its marks, so its centre is a mean and needn't be a level. Weight in a distant band can pull a mark far out, and the centre too.", "Densities of states are of both spins, and are converged to about 5%, except beside narrow peaks and in dips. Those at the Fermi level are averaged over about 0.1 eV, so beside a steep edge they take in its tail.", "The rest of the states lies in shells that aren't named, such as most elements' outer s, or in no orbital, as between the atoms. Most metals' empty p shells aren't projected on, so their neighbours' counts and shares take in part of that weight.", "These states are calculated without spin–orbit coupling, which would split Sb 5p and Te 5p."], "structure": {"cell": {"a": 4.345, "c": 7.572}, "sites": [["Ag", "4i", 0, 0.5, 0.241], ["Sb", "1a", 0, 0, 0], ["Te", "1d", 0.5, 0.5, 0.5]], "relaxed_in": "r²SCAN", "starting_structure": "a calculated one from the Alexandria database"}, "values": {"filled_shells": {"Ag 4d": {"electrons_per_atom": 9.9, "centre_eV": -4.58, "lower_mark_eV": -5.5, "upper_mark_eV": -3.4}, "Sb 5s": {"electrons_per_atom": 1.7, "centre_eV": -9.68, "lower_mark_eV": -10.4, "upper_mark_eV": -3.6}, "Sb 5p": {"electrons_per_atom": 4.0, "centre_eV": -3.01, "lower_mark_eV": -5.7, "upper_mark_eV": -0.6}, "Te 5s": {"electrons_per_atom": 1.8, "centre_eV": -11.68, "lower_mark_eV": -12.0, "upper_mark_eV": -7.0}, "Te 5p": {"electrons_per_atom": 4.8, "centre_eV": -3.11, "lower_mark_eV": -5.8, "upper_mark_eV": -0.7}}, "states_at_the_fermi_level_per_eV_per_atom": 0.2, "mean_states_per_eV_per_atom_in_ranges_from_the_fermi_level": {"−1.5 to 0 eV": 0.45, "−0.3 to 0 eV": 0.22, "0 to 0.3 eV": 0.19, "0 to 1.5 eV": 0.15}, "shares_at_the_fermi_level_percent": {"Sb 5p": 52, "Ag 4d": 17, "Te 5p": 15, "Sb 5s": 3, "Te 5s": 1, "the rest": 12}, "states_at_the_fermi_level_per_eV_per_atom_of_its_element": {"Ag 4d": 0.052, "Sb 5s": 0.033, "Sb 5p": 0.62, "Te 5s": 0.007, "Te 5p": 0.18}}, "ground_state": {"method": "r²SCAN", "program": "our DFT code", "energy_above_hull_meV_per_atom": 83, "magnetic_order": "none"}, "notes_on_the_results": {"notes": ["Within 1.5 eV of the Fermi level the density of states, per eV and atom and averaged over about 0.1 eV, is highest (0.60) at the lower end of that range. Within 1.5 eV of the Fermi level it is lowest (0.088) at +1.15 eV."]}, "run_times": {"this_property": ["Our DFT code, r²SCAN single point with density of states (6 atoms, 320 k-points, 2,025-point k-mesh for the density of states): 74 s on 4 vCPUs (Intel Xeon)."]}}